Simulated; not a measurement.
{"formula": "CaY5Bi6", "space_group": "C2/m", "property": "plasma frequency and Fermi velocity", "method": {"name": "r²SCAN+rVV10", "program": "The DFT code and BoltzTraP2 26.3.1", "known_error": "In our tests on 28 metals, its plasma frequencies missed the measured ones by 13% in the median and were mostly too high, most of all in the magnets Fe and FeSn, at 1.7 and 2.6 times the measured."}, "notes": ["BoltzTraP2 interpolated the bands from 476 irreducible k-points. The sums over the Fermi surface are at 300 K, without spin–orbit coupling. The plasma frequency is Drude's, unscreened. All electrons are taken to have one mean free path λ, which isn't calculated. Correlations that make electrons heavier are left out."], "structure": {"cell": {"a": 7.738, "b": 13.394, "c": 7.734, "beta": 109.41}, "sites": [["Ca", "2a", 0, 0, 0], ["Y", "2d", 0, 0.5, 0.5], ["Y", "4g", 0, 0.3327, 0], ["Y", "4h", 0, 0.1651, 0.5], ["Bi", "4i", 0.2536, 0, 0.7488], ["Bi", "8j", 0.2471, 0.3314, 0.7478]], "relaxed_in": "r²SCAN+rVV10", "starting_structure": "a calculated one from the Alexandria database"}, "values": {"plasma_frequency_eV": 2.73, "rms_fermi_velocity_1e5_m_per_s": 6.58, "resistivity_times_mean_free_path_1e-16_ohm_m2": 45.2, "lowest_plasma_frequency_eV": 2.72, "highest_plasma_frequency_eV": 2.73, "resistivity_times_mean_free_path_along_best_axis_1e-16_ohm_m2": 45.1, "resistivity_times_mean_free_path_along_worst_axis_1e-16_ohm_m2": 45.4}, "ground_state": {"method": "r²SCAN+rVV10", "program": "dft", "energy_above_hull_meV_per_atom": 14, "magnetic_order": "none"}, "notes_on_the_results": {"notes": ["The plasma frequency is 2.72 eV at 4° from the normal to the ab plane and 2.73 across that direction, with a root mean square of 2.73. On their own k-mesh, these sums have 0.21 states per eV and atom at the Fermi level.", "The resistivity times λ is 45.1 × 10⁻¹⁶ Ω m² along b, 45.1 along [10−1] and 45.4 along [101], with a harmonic mean of 45.2."]}, "run_times": {"this_property": ["r²SCAN+rVV10 single point with band energies, 5 runs (12 atoms, 5×5×5 k-mesh): from 12 s (bands at 68 k-points) to 39 s (bands at 476 k-points) on 16 vCPUs (AMD EPYC), summing to 2.3 min.", "BoltzTraP2, band interpolation and Boltzmann transport, 3 runs (12 atoms, 5 bands): from 7 s (165 irreducible k-points) to 8 s (476 irreducible k-points) on 4 vCPUs (AMD EPYC), summing to 23 s.", "Together these used 38 vCPU-minutes."]}}